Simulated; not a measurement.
{"subject": "Diffusion of one Re adatom at an A step (with a square microfacet) of Re(0001)", "series": ["Adatoms at an A step (with a square microfacet) of Re(0001), in which the adatom changes", "Re adatoms at an A step (with a square microfacet) of metals' close-packed faces, in which the substrate's metal changes", "Metals' own adatoms at an A step (with a square microfacet) of metals' close-packed faces, in which the metal changes"], "substrate": "The cell has Re₁₀₈ and one adatom, in 8.25 × 19.58 Å at 90°, and is 24.9 Å high. It was cut from the hcp crystal (a = 2.752 Å in r²SCAN+rVV10, and r²SCAN+rVV10's c/a of 1.618), with close-packed rows along x, and its lowest 54 atoms are held. The slab is the vicinal (1 0 -1 8) face, whose straight steps have no kinks and lie only four or five rows apart. The clean slab was relaxed in each semilocal method, also from one random shake, which found nothing lower by over 0.02 eV. No other reconstruction was tried, whatever the real face does.", "method": {"r²SCAN+rVV10": "Plane-wave PAW in the DFT code, with a cutoff of 450 eV (the middle of a smooth one), 4 × 2 k-points shifted off Γ, Gaussian smearing of 0.15 eV extrapolated to zero, and a dipole correction. Spin is collinear, with a free moment. Each site and saddle is converged to 0.03 eV/Å on DFT's own forces, and each saddle's DFT curvature along its path is negative or nearly zero, unless a doubt says otherwise. Forces had an SCF tolerance of 1e-6 eV an atom, which is looser than the default. Each energy had the default, and the program's search for lower electronic states.", "PBEsol": "Converged in the same way at its own lattice constant (-0.0%), with a cutoff of 420 eV. Its points began at r²SCAN+rVV10's, and it had no search of its own for other sites or paths.", "RPBE": "Converged in the same way at its own lattice constant (+1.2%), with a cutoff of 420 eV. Its points began at r²SCAN+rVV10's, and it had no search of its own for other sites or paths.", "search": "The learned potential PET-MAD-S v1.6.0, corrected to this case's 41 r²SCAN+rVV10 points, proposed the structures. From 17 unlike places it found 7 sites and traced 4 paths between sites, and 4 exchanges with one surface atom, of which DFT followed the lowest if it came within about 0.6 eV of the hops. Every energy here is DFT's, but which sites a saddle joins, and the stability of each point in other directions, rest on that corrected potential.", "left_out": "The energies have no zero-point or thermal part, and no spin–orbit coupling. The cell is neutral, and the surface has no defects but those named."}, "known_errors": ["Against 5 measured barriers along steps, r²SCAN+rVV10's median error is 35% (0.27 eV), and against 10 measured Ehrlich–Schwoebel barriers it is 0.15 eV (120% of their mean size), with 0.68 eV the worst. PBEsol's are 39% and 136%, and RPBE's 30% and 98%. Always guessing the median measured value would err by 18% and 0.05 eV (44%), so both miss our marks. It was noticed afterwards that one measured descent probably counts from a trap at the step's brink. Counted so, r²SCAN+rVV10's median error falls to 0.10 eV (85%), which still misses. Real steps have kinks, at which descent can be easier. On flat faces, mostly of metals, r²SCAN+rVV10's barriers have a median error of 26% against 87 measurements, which misses our mark of 20%.", "Against 26 measured adsorption energies of metal atoms, nearly all on metals, r²SCAN+rVV10's median error is 26% (0.53 eV; always guessing the measured median gives 15%), and it binds too strongly in 21. That misses our mark of 10%.", "A harder search from other starts, begun on another potential, was made for 7 random cases of this sort (1 slower one had not ended, and may do worse). It changed none of 27 barriers by over 0.03 eV, and 1 more had a value in only one of the searches. Rearranged structures are only met by chance, and it met one over 0.1 eV below the usual search's lowest in none of those cases.", "In 4 random cases at steps, one more layer with a finer k-mesh and more vacuum changed barriers by a mean of 0.02 eV (4% of their mean size) and at most 0.05 eV, and adsorption energies by a mean of 0.01 eV (1% or less of their mean size) and at most 0.01 eV. It changed one case's Ehrlich–Schwoebel barriers by more, from +0.09 to -0.06 eV by a hop, and from -0.07 to -0.16 by exchange. Wider terraces weren't tried. "], "meanings": "An adsorption energy is from the clean slab and the free atom, and is negative where the atom binds. The terrace's hop runs along the step, between the first and second rows behind the edge's own. A barrier for descending counts from the lowest site at the brink, or from the terrace's if the brink has none. An Ehrlich–Schwoebel barrier is the descent's saddle less that of the terrace's hop. In an exchange the adatom takes the place of an atom of the edge, and pushes it out to the step's foot. Exchange on the terrace and along the foot isn't covered, though on some (100) faces it is the terrace's easier move.", "energies_eV": {"barrier for hopping along the step's foot": {"r²SCAN+rVV10": 1.078, "PBEsol": 1.128, "RPBE": 1.069}, "barrier for descending by a hop": {"r²SCAN+rVV10": 1.439, "PBEsol": 1.572, "RPBE": 1.381}, "Ehrlich–Schwoebel barrier, by a hop": {"r²SCAN+rVV10": 0.764}, "barrier for descending by exchange": {"r²SCAN+rVV10": 0.773, "PBEsol": 0.755, "RPBE": 0.868}, "Ehrlich–Schwoebel barrier, by exchange": {"r²SCAN+rVV10": 0.099}, "adsorption energy at the step's foot": {"r²SCAN+rVV10": -7.654, "PBEsol": -8.454, "RPBE": -6.813}}, "agreement_between_methods": ["The barrier for hopping along the step's foot spans 0.059 eV among these 3 methods, or 5% of their mean size.", "The adsorption energy at the step's foot spans 1.641 eV among these 3 methods, or 21% of their mean size.", "Of descent by a hop and descent by exchange, descent by exchange is lower in r²SCAN+rVV10, PBEsol and RPBE.", "They agree on the sign of each energy that more than one of them gives."], "rates_per_second": {"about": "At 25, 100, 250 and 400 °C, for crossing one copy of that saddle from the site that its barrier counts from, by transition-state theory with no tunnelling or recrossing. Every method takes r²SCAN+rVV10's prefactors, which treat the adatom alone, on a held slab, as a quantum harmonic oscillator. The prefactors haven't been checked against measurements, and an error of 0.1 eV in a barrier changes a rate 49-fold at 25 °C and 5.6-fold at 400 °C.", "hopping on the terrace": {"prefactor": "2.9e12, 2.9e12, 2.9e12, 2.9e12 (from vibrations of 3.0, 3.1 and 6.2 THz at the site, and 3.5 and 5.7 THz across the saddle)", "r²SCAN+rVV10": "6.6e1, 9.0e3, 2.5e6, 5.6e7", "PBEsol": "3.0e1, 4.9e3, 1.6e6, 3.9e7", "RPBE": "1.6e2, 1.8e4, 4.1e6, 8.3e7", "fastest_over_slowest": "5.3, 3.8, 2.6, 2.1"}, "hopping along the step's foot": {"prefactor": "2.7e12, 2.7e12, 2.7e12, 2.7e12 (from vibrations of 2.8, 2.8 and 5.3 THz at the site, and 2.7 and 5.6 THz across the saddle)", "r²SCAN+rVV10": "1.6e-6, 7.4e-3, 1.1e2, 2.3e4", "PBEsol": "2.3e-7, 1.6e-3, 3.6e1, 9.6e3", "RPBE": "2.3e-6, 9.8e-3, 1.3e2, 2.6e4", "fastest_over_slowest": "9.9, 6.3, 3.7, 2.8"}, "descending by a hop": {"prefactor": "3.6e12, 3.6e12, 3.5e12, 3.5e12 (from vibrations of 2.8, 3.6 and 6.1 THz at the site, and 3.3 and 5.3 THz across the saddle)", "r²SCAN+rVV10": "1.7e-12, 1.3e-7, 4.8e-2, 5.9e1", "PBEsol": "9.6e-15, 2.1e-9, 2.5e-3, 6.0e0", "RPBE": "1.6e-11, 7.9e-7, 1.8e-1, 1.6e2", "fastest_over_slowest": "1.7e3, 3.8e2, 69, 27"}, "descending by exchange": {"prefactor": "2.9e12, 2.9e12, 2.9e12, 2.9e12 (assumed to be that for hopping on the terrace, so these rates may be tenfold off or more)", "r²SCAN+rVV10": "2.5e-1, 1.1e2, 1.0e5, 4.7e6", "PBEsol": "5.1e-1, 1.9e2, 1.5e5, 6.5e6", "RPBE": "6.2e-3, 5.5e0, 1.3e4, 9.2e5", "fastest_over_slowest": "81, 34, 12, 7"}}, "sites_and_saddles_in_r²SCAN+rVV10": {"terrace site": {"nearest_neighbours_A": "2 Re at 2.39, 1 Re at 2.40", "distance_beyond_the_edge's_row_A": -3.14, "height_over_the_edge's_row_A": 1.92, "most_displaced_atom_of_the_slab": "Re, by 0.14 Å", "adatom's_Bader_charge_e": -0.21, "adatom's_Hirshfeld_moment_muB": 0.0, "change_in_the_work_function_eV": -0.32, "atoms_around_the_adatom_A": "Re 0.00 0.00 0.00; Re -1.42 1.21 -1.50; Re 1.42 1.21 -1.50; Re 0.00 -1.22 -2.07; Re 2.75 -1.11 -2.14; Re -2.75 -1.11 -2.14; Re 0.00 3.49 -1.19; Re 0.00 0.86 -3.75"}, "saddle on the terrace": {"nearest_neighbours_A": "1 Re at 2.35, 1 Re at 2.38, 1 Re at 2.55", "distance_beyond_the_edge's_row_A": -3.63, "height_over_the_edge's_row_A": 1.88, "most_displaced_atom_of_the_slab": "Re, by 0.23 Å", "adatom's_Bader_charge_e": -0.26, "adatom's_Hirshfeld_moment_muB": 0.0, "change_in_the_work_function_eV": -0.3, "adatom's_rough_share_of_the_motion_along_the_path": 0.7, "atoms_around_the_adatom_A": "Re 0.00 0.00 0.00; Re -0.36 1.86 -1.38; Re 1.14 -0.77 -1.93; Re -1.64 -0.67 -1.84; Re 2.43 1.63 -1.43; Re -3.09 1.64 -1.49; Re -0.31 -2.99 -2.57; Re 1.06 1.34 -3.62"}, "site at the brink": {"energy_over_the_terrace_site_eV": -0.044, "nearest_neighbours_A": "2 Re at 2.37, 1 Re at 2.44", "distance_beyond_the_edge's_row_A": -0.58, "height_over_the_edge's_row_A": 1.8, "most_displaced_atom_of_the_slab": "Re, by 0.19 Å", "adatom's_Bader_charge_e": -0.22, "adatom's_Hirshfeld_moment_muB": 0.0, "change_in_the_work_function_eV": -0.2, "atoms_around_the_adatom_A": "Re 0.00 0.00 0.00; Re -1.54 0.95 -1.52; Re 1.54 0.95 -1.52; Re 0.00 -1.39 -2.00; Re 2.74 -1.33 -2.08; Re -2.75 -1.33 -2.08; Re 0.00 0.66 -3.72"}, "saddle of the descent by a hop": {"energy_over_the_terrace_site_eV": 1.395, "nearest_neighbours_A": "2 Re at 2.34", "distance_beyond_the_edge's_row_A": 0.96, "height_over_the_edge's_row_A": 1.62, "most_displaced_atom_of_the_slab": "Re, by 0.16 Å", "adatom's_Bader_charge_e": -0.12, "adatom's_Hirshfeld_moment_muB": 1.47, "cell's_moment_muB": 1.31, "change_in_the_work_function_eV": -0.2, "adatom's_rough_share_of_the_motion_along_the_path": 0.86, "atoms_around_the_adatom_A": "Re 0.00 0.00 0.00; Re -1.45 -0.66 -1.71; Re 1.46 -0.66 -1.71; Re 0.00 -2.91 -2.22; Re -1.39 1.50 -3.38; Re 1.40 1.50 -3.37; Re 0.00 -0.87 -3.91"}, "saddle of the descent by exchange": {"energy_over_the_terrace_site_eV": 0.729, "nearest_neighbours_A": "1 Re at 2.41, 1 Re at 2.44, 1 Re at 2.59, 1 Re at 2.68", "distance_beyond_the_edge's_row_A": -0.61, "height_over_the_edge's_row_A": 1.07, "most_displaced_atom_of_the_slab": "Re, by 1.45 Å, with its neighbours 1 Re at 2.40, 1 Re at 2.41, 1 Re at 2.43, 1 Re at 2.66, 1 Re at 2.70 Å", "adatom's_Bader_charge_e": -0.22, "adatom's_Hirshfeld_moment_muB": 0.8, "cell's_moment_muB": 0.67, "change_in_the_work_function_eV": 0.06, "adatom's_rough_share_of_the_motion_along_the_path": 0.37, "atoms_around_the_adatom_A": "Re 0.00 0.00 0.00; Re -1.13 1.97 -0.82; Re 1.19 -1.61 -1.39; Re -1.63 -1.53 -1.31; Re 2.39 0.85 -0.86; Re 1.10 0.52 -2.96; Re -3.18 0.66 -0.81; Re -1.62 0.54 -3.01; Re -0.26 -1.76 -3.59; Re -0.08 3.04 -2.70"}, "site at the step's foot": {"nearest_neighbours_A": "2 Re at 2.46, 2 Re at 2.56, 1 Re at 2.81", "distance_beyond_the_edge's_row_A": 2.14, "height_over_the_edge's_row_A": 0.0, "most_displaced_atom_of_the_slab": "Re, by 0.09 Å", "adatom's_Bader_charge_e": -0.15, "adatom's_Hirshfeld_moment_muB": 0.0, "change_in_the_work_function_eV": -0.03, "atoms_around_the_adatom_A": "Re 0.00 0.00 0.00; Re -1.42 -0.05 -2.01; Re 1.42 -0.05 -2.01; Re -1.37 -2.12 -0.41; Re 1.38 -2.12 -0.41; Re 0.00 2.33 -1.58; Re 0.00 -2.36 -2.62; Re -2.74 2.29 -1.68; Re 2.74 2.29 -1.68; Re 0.00 1.20 -4.02"}, "saddle along the step's foot": {"energy_over_the_terrace_site_eV": -0.105, "nearest_neighbours_A": "1 Re at 2.32, 2 Re at 2.59, 1 Re at 2.62", "distance_beyond_the_edge's_row_A": 2.69, "height_over_the_edge's_row_A": -0.26, "most_displaced_atom_of_the_slab": "Re, by 0.31 Å", "adatom's_Bader_charge_e": -0.18, "adatom's_Hirshfeld_moment_muB": 0.0, "change_in_the_work_function_eV": -0.03, "adatom's_rough_share_of_the_motion_along_the_path": 0.84, "atoms_around_the_adatom_A": "Re 0.00 0.00 0.00; Re 0.00 -0.70 -2.21; Re 1.39 1.67 -1.40; Re -1.39 1.67 -1.40; Re 0.00 -2.60 -0.30; Re -2.78 -0.62 -1.86; Re 2.79 -0.62 -1.85; Re -2.71 -2.68 -0.33; Re 2.71 -2.68 -0.33; Re 0.00 3.96 -1.00; Re -1.40 -2.98 -2.52; Re 1.40 -2.99 -2.52"}}, "clean_surface": {"work_function_eV": {"r²SCAN+rVV10": 4.76, "PBEsol": 4.76, "RPBE": 4.5}}, "free_atom": {"moment_muB": {"r²SCAN+rVV10": 5.0, "PBEsol": 5.0, "RPBE": 5.0}}, "run_times": ["r²SCAN+rVV10 relaxation of a bulk metal in the DFT code (2 atoms): 15 s on 8 vCPUs (AMD EPYC).", "r²SCAN+rVV10 relaxation of a clean slab (108 atoms): 1,430 s on 16 vCPUs (Intel Xeon).", "search for sites and paths on the learned potential PET-MAD-S v1.6.0 (109 atoms): 891 s on 8 vCPUs (AMD EPYC).", "r²SCAN+rVV10 single points that steer the search in the DFT code, 6 runs (109 atoms): 295 to 1,085 s each on 16 vCPUs (AMD EPYC, AMD EPYC 9755, Intel Xeon, Intel Xeon 6975P-C).", "search for sites and paths on the learned potential PET-MAD-S v1.6.0, corrected to the DFT points so far, 5 runs (109 atoms): 402 to 759 s each on 8 vCPUs (AMD EPYC, Intel Xeon).", "r²SCAN+rVV10 points that settle a minimum, and its search for lower states, in the DFT code, 3 runs (109 atoms): 1,477 to 3,947 s each on 16 vCPUs (Intel Xeon).", "r²SCAN+rVV10 points that settle a saddle, and its search for lower states, in the DFT code, 3 runs (109 atoms): 1,727 to 1,979 s each on 16 vCPUs (AMD EPYC, Intel Xeon).", "r²SCAN+rVV10 points that settle a saddle, and its search for lower states, in the DFT code (109 atoms): 85 s on one H100.", "r²SCAN+rVV10 points that settle a minimum, and its search for lower states, in the DFT code (109 atoms): 86 s on one H100.", "r²SCAN+rVV10 single point of a clean slab, with the search for lower states, in the DFT code (108 atoms): 2,062 s on 16 vCPUs (Intel Xeon).", "r²SCAN+rVV10 states of a free atom in the DFT code (1 atoms): 34 s on 8 vCPUs (AMD EPYC).", "r²SCAN+rVV10 single points for the adatom's vibrations in the DFT code, 6 runs (109 atoms): 592 to 1,336 s each on 16 vCPUs (AMD EPYC, Intel Xeon, Intel Xeon 6975P-C).", "PBEsol relaxation of a bulk metal in the DFT code (2 atoms): 9 s on 8 vCPUs (AMD EPYC).", "PBEsol relaxation of a clean slab, 2 runs (108 atoms): 100 to 880 s each on 16 vCPUs (Intel Xeon 6975P-C).", "PBEsol single point of a clean slab, with the search for lower states, in the DFT code (108 atoms): 758 s on 16 vCPUs (Intel Xeon).", "PBEsol states of a free atom in the DFT code (1 atoms): 11 s on 8 vCPUs (AMD EPYC).", "PBEsol points that settle a minimum, and its search for lower states, in the DFT code, 3 runs (109 atoms): 922 to 1,476 s each on 16 vCPUs (Intel Xeon, Intel Xeon 6975P-C).", "PBEsol points that settle a saddle, and its search for lower states, in the DFT code, 3 runs (109 atoms): 860 to 1,429 s each on 16 vCPUs (AMD EPYC, Intel Xeon 6975P-C).", "PBEsol points that settle a saddle, and its search for lower states, in the DFT code (109 atoms): 74 s on one H100.", "RPBE relaxation of a bulk metal in the DFT code (2 atoms): 8 s on 8 vCPUs (AMD EPYC).", "RPBE relaxation of a clean slab, 2 runs (108 atoms): 94 to 1,008 s each on 16 vCPUs (Intel Xeon, Intel Xeon 6975P-C).", "RPBE single point of a clean slab, with the search for lower states, in the DFT code (108 atoms): 627 s on 16 vCPUs (Intel Xeon).", "RPBE states of a free atom in the DFT code (1 atoms): 10 s on 8 vCPUs (AMD EPYC).", "RPBE points that settle a minimum, and its search for lower states, in the DFT code, 3 runs (109 atoms): 685 to 2,201 s each on 16 vCPUs (AMD EPYC, Intel Xeon).", "RPBE points that settle a saddle, and its search for lower states, in the DFT code, 3 runs (109 atoms): 893 to 1,364 s each on 16 vCPUs (AMD EPYC, Intel Xeon, Intel Xeon 6975P-C).", "RPBE points that settle a saddle, and its search for lower states, in the DFT code (109 atoms): 101 s on one H100."]}